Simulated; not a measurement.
{"material": "amorphous C₈₀Si₂₀ at 3.101 g/cm³", "family": "covalent amorphous films", "design": {"base": "C", "second": "Si", "second_percent": 20, "third": null, "third_percent": 0, "fourth": null, "fourth_percent": 0, "packing": 105}, "nominal_atomic_percent": {"C": 80.0, "Si": 20.0}, "method": "One cell of this glass, which learned potentials quenched from the melt and DFT then relaxed. One cell's values scatter about the glass's. Springs hindered gas molecules from forming while it was hot, and where there is Si they also hinder any O from bonding to C or H. The density is an input. So fast a quench leaves far more dangling bonds than a real film has, and the composition may really crystallise or unmix. VASP then calculated the cells in r²SCAN+rVV10 at one k-point, without spin. A cell counts as relaxed if no force is over 0.15 eV/Å. A learned potential proposes how the ions follow a strain or a field, and directions in which it slides are pinned. That can leave one cell's modulus a fifth too high. The moduli are Voigt's averages, an upper bound. Neighbours are counted within 0.4 Å of the sum of their covalent radii but not across four-membered rings, and their means are over the atoms other than hydrogen. The mean bond length averages each kind of bond's median, and leaves out bonds to hydrogen. The formation energy is from the elements' crystals and molecules, whose runs had their own cutoff and k-meshes, with no correction. The electrons' responses are plain r²SCAN's. The spectrum is of independent electrons on a finer mesh, with the empty bands raised by HSE06's shift. The index is at 633 nm, from ε∞ in a finite field, with that spectrum's dispersion. A defect's absorption can pull a cell's index below √ε∞.", "check_against_measurements": {"summary": "Against measurements on deposited films, at their measured densities, this method's mean error, and its root-mean-square error in a change, were: Young's modulus 15% high and 31% (9 cases, and 4 with no value); index 31% high and 76% (10 cases, and 7 with no value); dielectric constant κ 4% low and 23% (13 cases, and 1 with no value). Over amorphous materials of all sorts, they were 1% high and 2% for 50 bond lengths, and 1% high and 13% for 53 coordination numbers. The index did no better than predicting no change. No formation energy or thermal conductivity was compared.", "properties": {"Young's modulus": {"bar": "missed, with an error in a change of 31%, against a bar of 22% and 143% for predicting no change", "least_change_taken_as_resolved": "37%"}, "dielectric constant κ": {"bar": "missed, with an error in a change of 23%, against a bar of 15% and 40% for predicting no change", "least_change_taken_as_resolved": "27%"}, "mean bond length": {"bar": "missed, with an error in a change of 2.7% among films, against a bar of 2% and 22% for predicting no change", "least_change_taken_as_resolved": "4%"}, "mean coordination number": {"bar": "missed, with an error in a change of 13% (15% among films), against a bar of 10% and 69% for predicting no change", "least_change_taken_as_resolved": "17%"}}, "failed": {"refractive index": "an error in a change of 76%, against a bar of 3.5% and 18% for predicting no change"}}, "atoms_in_the_cell": {"C": 80, "Si": 20}, "density_g_per_cm3": 3.101, "youngs_modulus_gpa": 451.829, "mean_coordination": 3.78, "mean_bond_length_angstrom": 1.684, "formation_energy_ev_per_atom": 0.578, "pressure_gpa": 6.649, "bulk_modulus_gpa": 261.841, "shear_modulus_gpa": 186.336, "failures": [], "structure_from_the_learned_potential": {"cubic_cell_side_angstrom": 9.342, "positions_angstrom": {"C": [[3.624, 7.129, 1.145], [4.424, 9.311, 5.191], [9.024, 2.71, 6.601], [0.161, 2.284, 2.228], [3.549, 7.204, 3.601], [8.261, 0.041, 7.259], [7.83, 0.332, 1.545], [8.811, 7.038, 6.25], [5.602, 4.843, 0.71], [1.782, 1.453, 4.203], [8.826, 7.245, 7.875], [2.494, 5.246, 2.501], [8.162, 4.802, 8.63], [7.398, 6.719, 2.214], [1.168, 0.378, 5.207], [2.81, 4.904, 4.029], [3.594, 3.56, 4.31], [4.619, 5.288, 9.016], [5.203, 3.302, 7.59], [8.644, 6.131, 8.947], [8.592, 1.21, 2.436], [0.974, 2.334, 6.765], [4.644, 2.627, 6.402], [3.02, 2.149, 4.791], [3.12, 2.945, 1.941], [2.801, 0.723, 6.871], [3.213, 2.14, 6.31], [3.192, 8.76, 6.047], [4.558, 4.567, 7.835], [3.85, 6.285, 6.002], [3.303, 0.672, 8.279], [1.049, 7.012, 5.798], [7.801, 6.097, 5.636], [2.454, 2.96, 8.581], [1.821, 3.947, 0.179], [4.554, 3.921, 5.543], [8.458, 3.58, 5.586], [5.892, 4.659, 5.281], [7.375, 4.401, 7.568], [6.61, 3.165, 7.869], [2.326, 8.234, 3.702], [9.213, 8.403, 3.522], [7.915, 8.422, 8.31], [1.288, 0.879, 6.684], [3.321, 8.737, 8.918], [8.666, 9.187, 0.344], [3.444, 6.153, 4.621], [3.795, 4.891, 6.579], [3.67, 6.35, 2.353], [2.952, 0.422, 1.816], [0.857, 7.984, 8.011], [2.217, 3.092, 7.079], [1.456, 5.279, 9.0], [2.478, 4.056, 1.526], [1.73, 7.016, 7.159], [3.952, 6.567, 9.239], [0.992, 7.756, 3.028], [3.717, 7.561, 8.254], [9.2, 0.087, 4.583], [8.673, 1.323, 3.938], [0.2, 3.85, 4.487], [8.258, 3.808, 0.411], [9.31, 1.016, 8.926], [6.272, 4.629, 3.826], [9.126, 4.834, 3.364], [0.559, 6.13, 0.524], [1.763, 5.599, 7.74], [2.95, 1.808, 9.12], [6.802, 3.268, 3.318], [1.938, 8.409, 5.164], [4.17, 3.284, 2.917], [0.429, 0.139, 7.637], [7.463, 4.673, 6.091], [3.035, 8.506, 0.966], [3.266, 7.424, 6.866], [2.723, 0.367, 3.283], [0.557, 2.332, 3.749], [3.919, 0.976, 4.183], [3.022, 1.67, 1.208], [2.295, 4.583, 6.751]], "Si": [[7.892, 1.765, 7.685], [7.649, 5.828, 3.753], [4.997, 4.931, 2.466], [7.457, 8.337, 2.809], [7.891, 8.629, 5.657], [5.705, 1.087, 6.056], [5.327, 1.89, 3.07], [0.792, 6.004, 2.354], [7.341, 2.254, 4.76], [5.279, 0.416, 8.348], [6.175, 7.674, 8.194], [0.391, 2.649, 0.418], [6.469, 3.216, 0.374], [8.263, 3.732, 2.231], [1.403, 5.125, 5.205], [5.35, 8.047, 4.15], [0.917, 8.007, 0.54], [6.867, 6.322, 0.593], [6.099, 1.087, 1.078], [5.901, 6.537, 5.847]]}}, "structure_relaxed_by_dft": {"cubic_cell_side_angstrom": 9.342, "positions_angstrom": {"C": [[3.598, 7.131, 1.161], [4.452, 9.327, 5.177], [9.018, 2.71, 6.645], [0.179, 2.267, 2.237], [3.518, 7.217, 3.609], [8.274, 0.028, 7.267], [7.842, 0.32, 1.567], [8.846, 7.031, 6.238], [5.56, 4.847, 0.728], [1.789, 1.443, 4.207], [8.874, 7.234, 7.852], [2.459, 5.248, 2.502], [8.146, 4.843, 8.655], [7.59, 6.662, 2.137], [1.16, 0.381, 5.222], [2.824, 4.907, 4.025], [3.599, 3.569, 4.322], [4.551, 5.271, 9.039], [5.206, 3.311, 7.597], [8.737, 6.114, 8.895], [8.581, 1.244, 2.455], [0.971, 2.345, 6.789], [4.649, 2.641, 6.408], [3.033, 2.159, 4.792], [3.082, 2.955, 1.94], [2.815, 0.737, 6.871], [3.219, 2.153, 6.307], [3.206, 8.784, 6.043], [4.54, 4.587, 7.844], [3.83, 6.293, 5.99], [3.355, 0.673, 8.274], [1.063, 7.01, 5.786], [7.825, 6.094, 5.618], [2.476, 2.959, 8.575], [1.796, 3.933, 0.158], [4.571, 3.932, 5.556], [8.461, 3.57, 5.596], [5.911, 4.689, 5.303], [7.362, 4.408, 7.57], [6.618, 3.179, 7.875], [2.324, 8.253, 3.713], [9.2, 8.388, 3.551], [7.938, 8.376, 8.306], [1.297, 0.886, 6.715], [3.252, 8.724, 8.914], [8.71, 9.172, 0.382], [3.41, 6.171, 4.632], [3.796, 4.899, 6.568], [3.615, 6.352, 2.361], [2.919, 0.436, 1.823], [0.875, 7.977, 7.996], [2.226, 3.096, 7.059], [1.476, 5.268, 8.971], [2.436, 4.059, 1.522], [1.757, 7.014, 7.137], [3.888, 6.558, 9.263], [0.976, 7.765, 3.052], [3.674, 7.568, 8.275], [9.177, 0.08, 4.601], [8.685, 1.328, 3.934], [0.225, 3.822, 4.489], [8.234, 3.822, 0.429], [9.311, 0.998, 8.951], [6.235, 4.647, 3.816], [9.127, 4.775, 3.372], [0.608, 6.129, 0.494], [1.787, 5.595, 7.712], [2.989, 1.818, 9.11], [6.741, 3.25, 3.33], [1.939, 8.419, 5.166], [4.137, 3.318, 2.902], [0.441, 0.139, 7.65], [7.451, 4.657, 6.077], [2.949, 8.513, 0.974], [3.281, 7.446, 6.858], [2.708, 0.384, 3.295], [0.578, 2.329, 3.767], [3.938, 1.003, 4.169], [3.007, 1.671, 1.213], [2.303, 4.576, 6.734]], "Si": [[7.876, 1.736, 7.717], [7.67, 5.801, 3.737], [4.957, 4.959, 2.474], [7.439, 8.278, 2.803], [7.891, 8.607, 5.681], [5.724, 1.105, 6.06], [5.29, 1.926, 3.018], [0.715, 6.009, 2.333], [7.364, 2.293, 4.769], [5.315, 0.394, 8.317], [6.208, 7.657, 8.164], [0.367, 2.654, 0.412], [6.455, 3.241, 0.374], [8.227, 3.698, 2.246], [1.41, 5.116, 5.197], [5.339, 8.031, 4.147], [0.972, 7.995, 0.523], [6.847, 6.268, 0.567], [6.129, 1.084, 1.055], [5.969, 6.577, 5.84]]}}, "run_times": ["melt and quenches on learned NEPs in LAMMPS, and an anneal on PET-MAD-S 1.6, 6 runs (100 atoms): 3,982 to 4,100 s each on 4 vCPUs (AMD EPYC).", "r²SCAN+rVV10 relaxation in VASP, 6 runs (100 atoms): 310 to 486 s each on 16 vCPUs (AMD EPYC, Intel Xeon).", "r²SCAN response to a field in VASP (100 atoms): 2,309 s on 16 vCPUs (AMD EPYC).", "r²SCAN+rVV10 force constants in VASP (100 atoms): 752 s on 16 vCPUs (AMD EPYC).", "r²SCAN+rVV10 elastic constants in VASP, 6 runs (100 atoms): 404 to 955 s each on 16 vCPUs (AMD EPYC, Intel Xeon).", "HSE06 levels in VASP, 4 runs (100 atoms): 43 to 228 s each on 16 vCPUs (AMD EPYC, Intel Xeon).", "r²SCAN optical spectrum in VASP, 4 runs (100 atoms): 189 to 366 s each on 16 vCPUs (AMD EPYC).", "r²SCAN response to a field in VASP, with no result, 3 runs: 43 to 49 s each on 16 vCPUs (AMD EPYC)."]}